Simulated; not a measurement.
{"formula": "Er2Fe17C3", "space_group": "R-3m", "property": "electric field gradients and quadrupole couplings", "method": {"name": "r²SCAN", "program": "our DFT code", "known_error": "In our tests on 74 crystals, none a known magnet or with a U, 83 quadrupole couplings lay typically 10% from the measured ones, but small ones can be far off, and in four salts with nearly degenerate d orbitals Fe's Mössbauer splittings were mostly 1.6 to 3 times too large."}, "notes": ["The gradients are for atoms at rest. Vzz is the tensor's principal value of largest size. A site's number counts its element's sites in the structure's order.", "The gradients are those of the magnetic state, whose order, uneven filling of the orbitals or slight distortion can give a site a gradient or an asymmetry that the structure's symmetry forbids. Where it makes a site's atoms differ, the largest is given.", "In our tests on five metals of lanthanides with 4f in the core, each relaxed in both codes, our DFT code's and VASP's gradients at atoms other than the lanthanide and Pt differed by up to a quarter, and small ones and their asymmetries by more.", "The remaining notes are on the crystal's structure and ground state.", "Er is calculated as trivalent, with its 4f electrons held in the core, so their moment and levels are left out. Its PAW file is pslibrary's, regenerated with an added f projector that was set by agreement with VASP.", "r²SCAN puts the magnetic metals Cr, Fe and Co too low in energy beside many of their compounds, so one that has been made can seem unstable, most of all where that element is among its competing phases.", "r²SCAN can give a metal moments that are too large, or that the real one lacks, and can choose the wrong order."], "caution": "Some of these results are doubtful; see the notes after them.", "structure": {"cell": {"a": 8.672, "c": 12.529}, "sites": [["Er", "6c", 0, 0, 0.3408], ["Fe", "6c", 0, 0, 0.0965], ["Fe", "9d", 0.5, 0, 0.5], ["Fe", "18f", 0.2833, 0, 0], ["Fe", "18h", 0.1632, 0.8368, 0.1797], ["C", "9e", 0.5, 0, 0]], "relaxed_in": "r²SCAN", "starting_structure": "a calculated one from the Materials Project"}, "values": {"sites": {"Er": {"Vzz_1e21_V_per_m2": null}, "Fe1": {"Vzz_1e21_V_per_m2": 0.97, "asymmetry": 0.0}, "Fe2": {"Vzz_1e21_V_per_m2": 5.71, "asymmetry": 0.22}, "Fe3": {"Vzz_1e21_V_per_m2": 2.04, "asymmetry": 0.73}, "Fe4": {"Vzz_1e21_V_per_m2": 5.93, "asymmetry": 0.27}, "C": {"Vzz_1e21_V_per_m2": 0.85, "asymmetry": 0.43, "Vzz_axis": "at 90° to its shortest bond (to Fe)"}}}, "ground_state": {"method": "r²SCAN", "program": "our DFT code", "energy_above_hull_meV_per_atom": 48, "magnetic_order_without_4f_moments": "ferromagnetic"}, "notes_on_the_results": {"notes": ["In 10²¹ V/m², Vzz comes out as +16.3 (asymmetry 0.00) at Er. That isn't given as a value, since the 4f electrons are frozen as a round shell, which leaves out their own gradient.", "By Löwdin's projections, C's p orbital along the axis of Vzz holds 1.20 electrons, and the two across it 1.19 each on average. These counts move charge from anions to cations, so they compare only between sites with like neighbours, and to about 0.03 electron. In our tests an imbalance of under 0.2 electron followed the gradient poorly.", "At Fe1, Fe2, Fe3 and Fe4, a coarser mesh of k-points may change the gradient by up to a quarter, or by 0.04 × 10²¹ V/m² where it is small."]}, "run_times": {"this_property": ["Our DFT code, r²SCAN single point with electric field gradients, 2 runs (22 atoms, spin-polarised): 79 s (400 k-points) and 2.4 min (864 k-points) on 16 vCPUs (AMD EPYC).", "Our DFT code, r²SCAN single point (22 atoms, 400 k-points, spin-polarised): 94 s on 16 vCPUs (AMD EPYC).", "Together these used 85 vCPU-minutes."]}}